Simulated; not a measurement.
{"formula": "Gd2(CN2)NCl", "space_group": "Cmmm", "property": "Bader charges", "method": {"name": "r²SCAN, with Bader's analysis of the density", "program": "our DFT code", "known_error": "In our tests on over 100 crystals, our DFT code's and VASP's mean charges of an element differed by 0.01 e in the median, and by about 0.3 e at most, in perchlorates, where our DFT code's match a calculation with all the electrons."}, "notes": ["A Bader charge is not an oxidation state: in a salt it's usually smaller, and in an alloy it also counts how the atoms share the space.", "Our own script averages the atoms' charges, and gives any maximum of the density on a bond between two like atoms of a non-metal or metalloid to those atoms.", "The remaining notes are on the crystal's structure and ground state.", "The gap in r²SCAN is typically 20 to 30% too narrow, by our tests.", "r²SCAN can choose the wrong magnetic order, or give one to a crystal that really has none."], "caution": "The crystal's structure or ground state is in some doubt; see the notes after the results.", "structure": {"cell": {"a": 9.221, "b": 13.072, "c": 3.744}, "sites": [["Gd", "4g", 0.2136, 0, 0], ["Gd", "4j", 0, 0.366, 0.5], ["C", "4e", 0.25, 0.25, 0], ["N", "4h", 0.3442, 0, 0.5], ["N", "8p", 0.17, 0.3246, 0], ["Cl", "4j", 0, 0.1229, 0.5]], "relaxed_in": "r²SCAN", "starting_structure": "a calculated one, made by putting other elements into a structure from the Materials Project or the Crystallography Open Database and relaxing it with the learned potential PET-OMat"}, "values": {"mean_charges_e": {"Gd": 2.0, "C": 1.79, "N": -1.66, "Cl": -0.8}, "mean_basin_volumes_Å3": {"Gd": 16.0, "C": 6.2, "N": 15.5, "Cl": 28.0}}, "ground_state": {"method": "r²SCAN", "program": "our DFT code", "energy_above_hull_meV_per_atom": 0, "magnetic_order": "antiferromagnetic", "kind_of_order_is_decided_in_this_method": false}, "notes_on_the_results": {"notes": ["The remaining notes are on the crystal's structure and ground state.", "The magnetic order is undecided, since the lowest states are too close to rank with confidence."]}, "run_times": {"this_property": ["Our DFT code, r²SCAN single point with Bader charges (28 atoms, 96 k-points, spin-polarised): 95 s on 16 vCPUs (Intel Xeon)."]}}